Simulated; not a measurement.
{"formula": "Pd2ZrAl", "space_group": "P6_3/mmc", "property": "relaxed structure and formation energy", "method": {"name": "r²SCAN", "program": "dft", "known_error": "On alloys and other crystals with few anions or none in our tests, it missed measured formation enthalpies by 0.05 eV per atom and volumes by 1.5% on average. Its competing phases and elements may have used any of our builds. Put on one zero, their energies agreed within 0.13 meV per atom in nine of ten, but about one magnetic run in fifty ended in another state."}, "notes": ["A learned potential took the relaxation's first steps, and DFT finished it. No distortion of lower symmetry was looked for, except any that an order of spins or orbitals brings, so the crystal may be unstable against one.", "The hull is built from a list of measured and predicted phases of these elements, in the same method. Most of those were relaxed by a learned potential and then loosely by DFT, which in a few left the potential's cell as it was.", "In our tests the cohesive energies of 22 transition metals missed by 0.4 eV per atom on average, and a compound carries its elements' errors in proportion.", "The states at the Fermi level are averaged over about 0.1 eV."], "structure": {"cell": {"a": 4.284, "c": 8.593}, "sites": [["Pd", "4f", "1/3", "2/3", 0.5853], ["Zr", "2c", "1/3", "2/3", 0.25], ["Al", "2a", 0, 0, 0]], "relaxed_in": "r²SCAN", "before_relaxation": {"source": "a calculated one from the Open Quantum Materials Database", "space_group": "P6_3/mmc", "cell": {"a": 4.31, "c": 8.594}, "sites": [["Pd", "4f", "1/3", "2/3", 0.5855], ["Zr", "2c", "1/3", "2/3", 0.25], ["Al", "2a", 0, 0, 0]]}}, "values": {"formation_energy_eV_per_atom": -0.855, "energy_above_hull_meV_per_atom": 0, "cohesive_energy_eV_per_atom": 5.23, "band_gap_eV": 0.0, "states_at_fermi_level_per_eV_per_atom": 0.68, "unenhanced_sommerfeld_coefficient_mJ_per_K2_per_mol_of_atoms": 1.6, "density_g_per_cm3": 8.05, "volume_Å3_per_atom": 17.07, "magnetic_order": "none", "dimensions_of_bonding": 3, "is_polar": false, "nearest_neighbours_Å": {"Pd–Al": 2.58, "Pd–Zr": 2.85}, "neighbours": {"Pd": "3 Al at 2.58 Å, 4 Pd (1 at 2.83 and 3 at 2.88 Å) and 4 Zr (3 at 2.85 and 1 at 2.88 Å)", "Zr": "8 Pd (6 at 2.85 and 2 at 2.88 Å) and 6 Al at 3.28 Å", "Al": "6 Pd at 2.58 Å and 6 Zr at 3.28 Å"}, "lowest_mixture_of_other_formulas": [{"formula": "Zr6Pd16Al7", "space_group": "Fm-3m", "share_of_atoms": 0.695, "formation_energy_eV_per_atom": -0.877, "structure_is_by_analogy": true}, {"formula": "ZrPdAl", "space_group": "P-62c", "share_of_atoms": 0.247, "formation_energy_eV_per_atom": -0.801, "structure_is_by_analogy": true}, {"formula": "Zr7Pd10", "space_group": "Cmce", "share_of_atoms": 0.058, "formation_energy_eV_per_atom": -0.75, "structure_is_by_analogy": true}], "energy_above_that_mixture_meV_per_atom": -4}, "measured": ["Measured on Pd2ZrAl (Heusler, Fm-3m): band gap 0 eV (a metal, no gap)."], "notes_on_the_results": {"notes": ["The formation energy is relative to fcc Pd (ferromagnetic in r²SCAN, unlike the real metal; the moments lower that metal by about 10 meV per Pd atom), ω-Zr (lower in r²SCAN than its usual form) and fcc Al.", "Another structure of this formula, one from the Materials Project in space group Fm-3m, lies 27 meV per atom above the crystal.", "The relaxed crystal is itself among the listed phases, one from OQMD.", "No lower state came from starting with parallel or opposed spins."]}, "run_times": {"relaxation_and_ground_state": ["The learned potential PET-MAD, first guess at the structure, which DFT may not use (8 atoms): 16 s on 4 vCPUs (AMD EPYC).", "r²SCAN single point, 8 runs: from 6 s (8 atoms, 256 k-points, light settings) to 27 s (16 atoms, 128 k-points, spin-polarised, light settings) on 4 vCPUs (AMD EPYC), summing to 1.8 min.", "r²SCAN single point, 2 runs (16 atoms, 128 k-points, spin-polarised, light settings): 10 to 12 s each on 16 vCPUs (AMD EPYC).", "r²SCAN relaxation (8 atoms, 405 k-points, 5 steps): 16 s on 4 vCPUs (AMD EPYC).", "r²SCAN relaxation (8 atoms, 864 k-points, 4 steps): 8 s on 16 vCPUs (AMD EPYC).", "r²SCAN single point with band energies (8 atoms, 405 k-points, bands at 147 k-points): 21 s on 4 vCPUs (AMD EPYC).", "Together these used 19 vCPU-minutes."]}}